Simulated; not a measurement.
{"fragment": "Al(N(CH3)3)", "formula": "AlC3H9N", "face": "Mo(110)", "about": "Part of a network of reactions for the thermal atomic layer deposition of Mo on itself. The slab was cut from the crystal at rev-vdW-DF2's lattice (a = 3.149 Å), and is 6.7 Å thick, with its lowest 50% of atoms held. In rev-vdW-DF2's tests of this slab with Cl, CO and an adatom, a finer k-mesh than the energies' moved an energy of adsorption by up to 0.03 eV (1.5%), a wider cell (where the site was the same) by 0.02 eV (0.8%), and more held layers by 0.02 eV (0.9%), where the percentages are of those energies' mean size. ", "method": "Plane-wave PAW DFT. rev-vdW-DF2 made the structures and vibrations, from starts that learned potentials proposed, and r²SCAN+rVV10, optB88-vdW and RPBE are single points on those structures. optB88-vdW is close kin to rev-vdW-DF2, so their agreement shows little, and RPBE has no dispersion, so it binds large fragments too weakly. A star marks what is adsorbed. Each fragment is alone in its cell on a clean face, where a film that grows is crowded and rough. Energies are electronic, with no zero-point energy unless they say so. The slab is Mo64, with its lowest 32 atoms held, in a cell of 1.12 nm² by 25 Å, with a dipole correction. Its k-mesh is 2×2 shifted for structures and 3×3 for energies, which are extrapolated from a Gaussian smearing of 0.2 eV. Each energy had a search for lower electronic states. rev-vdW-DF2's also tested for a magnet, and the other methods have spin only where it found one. Free molecules and solids were relaxed in rev-vdW-DF2 too, in cells and meshes of their own, and each method has one cutoff for them and the slab. Atoms count as bonded within 1.22 times the sum of their covalent radii plus 0.1 Å, and hollows of different stacking aren't told apart. Wavenumbers are with the slab held still, so by the reduced mass the stretch of a bond to one of its atoms is too low, by up to about half where that atom is much the lighter.", "search": "The learned potential PET-MAD relaxed 112 starts, which were made by docking it at random sites. It then tried 96 changes to the lowest. Another learned potential relaxed 144 more starts. DFT relaxed 5 of the proposed structures.", "known_errors": ["Against 9 binding energies of H, O and small molecules on Ru, Rh and Ir, derived from measurements, the mean absolute error was 0.33 eV (29% of the mean size) in rev-vdW-DF2, 0.49 (43%) in r²SCAN+rVV10, 0.33 (29%) in optB88-vdW and 0.29 (25%) in RPBE. In rev-vdW-DF2, all of them were too strong. RPBE's error is mostly that of NH₃ and two alkanes, which it binds too weakly or not at all. In rev-vdW-DF2, 7 differences between them of over 0.2 eV (0.61 on average) were 25% off, and 100% had the right sign. So rev-vdW-DF2 missed our pass mark (0.2 eV and 25%, with differences under 50% off and 85% right in sign). Trends between faces are barely tested. No measured case had a halogen, a precursor or a large ligand, or was on Mo or a compound.", "In all 26 whole reactions that were checked against tabulated enthalpies (of metal halides, carbonyls and RuO₄), all four methods put the way from the gaseous precursor to the film too far uphill, by a mean 1.6 to 1.9 eV a molecule (47% to 57% of the mean size). Their spread doesn't show this error, and how it's shared among the steps is unknown.", "A random 75 early fragments were searched again, about three times as hard and from another seed. In rev-vdW-DF2 that found a state over 0.1 eV lower (3% of a mean formation energy) in 6 of them, by at most 0.8 eV. The larger ones among them had had about 50 to 65 starts on PET-MAD, where later ones have 112."], "formation_energy_eV": {"reaction": "Al(solid) + 3 CH4(g) + NH3(g) → Al(N(CH3)3)* + 3 H2(g)", "rev-vdW-DF2": 0.66, "r²SCAN+rVV10": 0.8, "optB88-vdW": 0.54, "RPBE": 1.94, "range": "1.40 eV, 142% of their mean size (0.26 eV without RPBE)", "signs": "agree"}, "in_rev-vdW-DF2": {"bonded": "Al to 4 Mo", "bonds_to_the_slab_Å": {"Al1–Mo(s)": [2.54, 2.54, 2.88, 2.89]}, "own_bonds_Å": {"Al1–N6": 2.04, "C2–N6": 1.49, "N6–C7": 1.49, "N6–C11": 1.49}, "bader_charge_e": 0.82, "bader_charges_e": {"Al1": 0.88, "C2": 0.28, "N6": -1.16, "C7": 0.28, "C11": 0.28}, "work_function_eV": {"clean": 4.84, "with_it": 3.08}, "d_band_centre_of_the_bonded_atoms_when_clean_eV": -0.21, "largest_move_of_a_slab_atom_Å": 0.08, "wavenumbers_cm-1": "25 38 45 105 134 155 219 232 251 279 281 387 407 409 514 792 980 981 1037 1080 1080 1216 1228 1229 1392 1394 1423 1430 1430 1433 1451 1452 1460 2923 2924 2929 3009 3010 3012 3036 3037 3039", "structure_Å": "Al1 0.00 0.00 1.91; C2 0.04 -1.39 4.44; H3 0.96 -1.86 4.08; H4 0.01 -1.40 5.54; H5 -0.82 -1.95 4.04; N6 -0.03 0.01 3.95; C7 -1.29 0.66 4.40; H8 -2.14 0.10 4.01; H9 -1.33 1.68 4.00; H10 -1.32 0.68 5.50; C11 1.15 0.78 4.44; H12 1.10 1.81 4.04; H13 1.15 0.81 5.54; H14 2.07 0.31 4.08; Mo(s) 1.81 -1.28 0.07; Mo(s) 0.95 1.36 -0.02; Mo(s) -0.96 -1.34 -0.02; Mo(s) -1.82 1.29 0.07"}, "run_times": ["a search for a fragment's poses with the learned potential PET-MAD (78 atoms): 334 s on 16 vCPUs (AMD EPYC).", "relaxations with a learned potential, and not DFT (78 atoms): 25 s on one shared H100.", "rev-vdW-DF2 relaxation of a slab, 6 runs (64 to 78 atoms): 29 to 1,056 s each on 16 vCPUs (AMD EPYC, Intel Xeon).", "rev-vdW-DF2 single point on a slab, with a search for lower electronic states, 3 runs (64 to 78 atoms): 20 to 281 s each on 16 vCPUs (AMD EPYC).", "r²SCAN+rVV10 single point on a slab, with a search for lower electronic states, 2 runs (64 to 78 atoms): 166 to 375 s each on 16 vCPUs (AMD EPYC, Intel Xeon).", "optB88-vdW single point on a slab, with a search for lower electronic states, 2 runs (64 to 78 atoms): 41 to 77 s each on 16 vCPUs (AMD EPYC, Intel Xeon).", "RPBE single point on a slab, with a search for lower electronic states, 2 runs (64 to 78 atoms): 45 to 62 s each on 16 vCPUs (AMD EPYC).", "rev-vdW-DF2 force constants of an adsorbate by finite differences in the DFT code, 3 runs (78 atoms): 665 to 1,372 s each on 16 vCPUs (AMD EPYC, Intel Xeon)."]}